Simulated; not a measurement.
{"property": "core-level binding energies and their shifts (XPS)", "surface": "bare Ge(100), with buckled dimers (p(2×2))", "species": "The face's own top atoms, with nothing added.", "structure_from": "r²SCAN+rVV10 in our DFT code relaxed it.", "series": ["Core levels of the bare (100) faces of group IV, changing the crystal", "Core levels of Ge(100), changing how the surface is ended"], "slab": "The slab was cut from the bulk crystal, with 7 atomic layers and an H-capped back. The lowest 2 layers and their H are held. Here its cell has 56 Ge and 16 H in all, on 1.28 nm². The p(2×2) buckling stands in for the real face's closely related c(4×2).", "definition": "A binding energy is the energy that takes one electron out of that atom's core shell, with the other electrons relaxed and the nuclei held, as in the main line of an X-ray photoelectron spectrum (XPS). It counts from the clean face's vacuum level, with the substrate's own lines held where they are on the clean face, as spectra are aligned in practice. A measured spectrum counts from the sample's Fermi level, and so lies several eV lower, so it's the distances between the lines here, the substrate's included, that compare with one. A shift is this line less the other, so that a positive one is a higher binding energy. Its initial-state part is the change in the depth of the shell's Kohn–Sham level without a hole, and its final-state part is the rest, which is negative where the hole is better screened. Satellites, multiplets and vibrations are left out.", "method": "Plane-wave PAW DFT in VASP 6.6.1, in r²SCAN, HSE06 and PBEsol, all on that one structure, with a cutoff of 450 eV, real-space projectors, Gaussian smearing of 0.05 eV, a shifted 2×2 mesh, and the Coulomb kernel cut off across the vacuum. The PAW files are Ge_d and H. Each energy is the difference of two self-consistent total energies, with and without the hole (ΔSCF). The hole is spherical and has no spin, and the rest of the core is frozen. The runs have no spin. The electron leaves the slab. Our own classical correction turns the thin slab, with a hole in every cell, into a thick solid with one hole. It treats the hole as a charge in a layered dielectric (after Komsa and Pasquarello, Phys. Rev. Lett. 110, 095505, 2013), whose permittivity is the slab's own answer to a field in r²SCAN. With a hole the bands' fillings are held, with few or no empty bands, so VASP's warnings of too few bands and of their order are expected. The energy is minimised until a step gains under 3 meV, or for at most 16 steps (twice, if those still gain over 30), in PBEsol from the ground state's orbitals, and then in each other functional from the last one's. That aims at the state which grows out of the ground state, though where the hole pulls an empty level down, electrons can drift into it. Ge's 3d shell is in the valence, so a hole in its 3p shell stands in for one in 3d. HSE06 took one point of that mesh, plus r²SCAN's change from there to the whole mesh. Charges are Bader's, from critic2, and count the hole's own. They're only a rough guide to a shift, since a hole makes its atom's basin swell, and the border between two atoms of one element moves easily. A bond here is a distance within about 0.4 Å of the sum of two covalent radii.", "scale": "The calculation gives only differences, so each functional is made to match one measured line of each element, which no shift depends on: Ge 3d5/2 at 36.85 eV in GeH4 gas (our estimate from the unresolved doublet's 36.9 eV in Perry and Jolly, 1973, on a later calibration).", "known_errors": "Our lab check was on bare and ended faces of Si, Ge, diamond and SiC, small organic molecules on Si and Ge, and bare III–V faces. r²SCAN missed 31 measured shifts between two lines of one element in one sample by 0.12 eV on average, or 25% of their mean size (HSE06 by 0.12 eV and PBEsol by 0.14 eV), and by 0.6 at most, and had the right sign in 24 of the 25 of 0.2 eV or more. It missed 6 distances between lines of unlike elements by 0.17 eV on average, or 0.06% (HSE06 by 0.16 eV and PBEsol by 0.24 eV), and by 0.3 at most. In a change of those from one species or surface to another it missed by 0.23 eV, or 25% of the changes' mean size. That met our own marks. On the molecules by which we chose the PAW files, r²SCAN's shifts differed on average from those of all-electron PySCF, whose whole core relaxes, by 0.04 eV for Ge (1%; 5 molecules; 0.10 eV in the final-state part alone). In tests on a few insulators and semiconductors, a line moved by 0.03 eV on average and 0.16 at most with the holes twice as far apart, at the same coverage (21 holes, in PBEsol); by 0.03 eV on average and 0.10 at most with a thicker slab (9 holes, in PBEsol); by 0.01 eV on average and 0.08 at most with a finer k-mesh (15 holes, in PBEsol); by 0.03 eV on average and 0.13 at most with a cutoff of 600 eV and exact projectors (9 holes, in r²SCAN). A line also depends on its structure: bonds 0.02 Å shorter moved one molecule's Hf 4f by 0.22 eV.", "substrate": {"about": "Its own lines are of a hole on one atom near the clean slab's middle, which is only 4 Å under its outermost atoms, moved by their initial-state shifts to the mean of that element's atoms there.", "binding_energy_eV": {"Ge 3d5/2": {"r²SCAN": 33.8, "HSE06": 33.82, "PBEsol": 33.82}}, "standard_deviation_of_those_atoms'_levels_in_r²SCAN_eV": {"Ge": 0.07}, "electronic_permittivity_in_the_slab's_middle_in_r²SCAN": 16.5}, "lines": [{"line": "Ge 3d5/2", "atom": "Ge1", "which_is": "Ge bonded to 3 Ge", "atoms_like_it_with_itself": 4, "bond_lengths_ang": {"Ge": [2.53, 2.53, 2.53]}, "height_over_the_clean_face's_outermost_heavy_atom_ang": 0.0, "binding_energy_eV": {"r²SCAN": 33.29, "HSE06": 33.35, "PBEsol": 33.37}, "shifts": [{"from": "the substrate's own line", "eV": {"r²SCAN": -0.51, "HSE06": -0.47, "PBEsol": -0.45}, "initial-state_part_in_r²SCAN_eV": -0.52, "final-state_part_in_r²SCAN_eV": 0.01}], "in_r²SCAN": {"bader_charge_without_and_with_the_hole_e": [0.08, -0.13], "correction_for_the_hole's_images_already_included_eV": 2.06}}, {"line": "Ge 3d5/2", "atom": "Ge2", "which_is": "Ge bonded to 4 Ge", "atoms_like_it_with_itself": 8, "bond_lengths_ang": {"Ge": [2.44, 2.48, 2.49, 2.53]}, "height_over_the_clean_face's_outermost_heavy_atom_ang": -1.6, "binding_energy_eV": {"r²SCAN": 33.65, "HSE06": 33.69, "PBEsol": 33.69}, "shifts": [{"from": "the substrate's own line", "eV": {"r²SCAN": -0.15, "HSE06": -0.13, "PBEsol": -0.13}, "initial-state_part_in_r²SCAN_eV": -0.11, "final-state_part_in_r²SCAN_eV": -0.04}], "in_r²SCAN": {"bader_charge_without_and_with_the_hole_e": [-0.06, -0.39], "correction_for_the_hole's_images_already_included_eV": 2.07}}, {"line": "Ge 3d5/2", "atom": "Ge3", "which_is": "Ge bonded to 3 Ge", "atoms_like_it_with_itself": 4, "bond_lengths_ang": {"Ge": [2.44, 2.44, 2.53]}, "height_over_the_clean_face's_outermost_heavy_atom_ang": -0.8, "doubt": "Its energy was slow to settle, probably as electrons drifted into a level that the hole pulls down. So every functional's value may include some or all of that transfer, and a measured line may be split, or lie higher. ", "binding_energy_eV": {"r²SCAN": 33.86, "HSE06": 34.02, "PBEsol": 33.87}, "shifts": [{"from": "the substrate's own line", "eV": {"r²SCAN": 0.06, "HSE06": 0.19, "PBEsol": 0.05}, "initial-state_part_in_r²SCAN_eV": 0.31, "final-state_part_in_r²SCAN_eV": -0.25}], "in_r²SCAN": {"bader_charge_without_and_with_the_hole_e": [0.05, -0.28], "correction_for_the_hole's_images_already_included_eV": 2.07}}], "agreement_of_the_functionals": {"shifts_whose_sign_they_agree_on": 2, "shifts_whose_sign_they_disagree_on": 0, "other_shifts_within_0.1_eV_of_zero_in_one_or_more": 1, "their_mean_span": "0.08 eV, or 31% of the shifts' mean size"}, "structure": {"about": "In Å, with z along the outward normal. The atoms with lines are numbered, and the slab's nearest atoms follow.", "cell_ang": [[11.313, 0.0, 0.0], [0.0, 11.313, 0.0], [0.0, 0.0, 20.0]], "atoms": ["Ge1 0.00 0.00 0.00", "Ge2 -3.95 -4.72 -1.61", "Ge3 -1.69 1.69 -0.83", "Ge -3.83 0.82 -1.61", "Ge -0.82 3.83 -1.61", "Ge -3.08 -2.58 -0.83", "Ge -2.38 -6.10 -2.95", "Ge -5.21 -3.27 -3.20", "Ge 1.71 0.94 -1.61", "Ge -0.94 -1.70 -1.61", "Ge -5.66 -5.66 0.00", "Ge 0.44 2.39 -3.20", "Ge -2.39 -0.44 -3.21", "Ge -7.34 -3.96 -0.83"]}, "run_times": ["the ground state of a slab in VASP, in PBEsol and then r²SCAN, with its answer to a field (72 atoms): 1,169 s on 16 vCPUs (AMD EPYC).", "the ground state of a slab in VASP, in PBEsol and then r²SCAN and then HSE06 (72 atoms): 2,132 s on 16 vCPUs (Intel Xeon).", "a core hole of a slab in VASP, in PBEsol and then r²SCAN, 4 runs (72 atoms): 324 to 806 s each on 16 vCPUs (AMD EPYC, Intel Xeon).", "a core hole of a slab in VASP, in PBEsol and then r²SCAN and then HSE06, 4 runs (72 atoms): 1,349 to 3,725 s each on 16 vCPUs (AMD EPYC)."]}